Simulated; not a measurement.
{"material": "amorphous SiO₂/largely crystalline HfO₂ with an oxide layer of In, at 10.9×10¹⁴ cations/cm²", "family": "thinner and thicker dipole layers between amorphous silica and largely crystalline hafnia", "design": {"dopant": "In", "codopant": null, "share": 50, "cations": 12}, "added_cations_1e14_per_cm2": {"In": 10.88}, "method": "Learned potentials made this structure. NEP89 quenched the two films, and PET-MAD relaxed them, and then, with every mass set to 25 u, melted the middle of the stack at 5000 K, held it at 3200 K for 4.5 ps, cooled it to 1400 K in 9 ps and then to 100 K, and relaxed it. r²SCAN at 500 eV (PAW, Γ point, dipole correction) then relaxed it for up to 12 steps, towards 0.12 eV/Å. Atoms tagged 0 stayed where the potentials put them, and those tagged 2 moved as one body. The undoped stacks' and crystalline oxides' values were calculated beforehand in the DFT code, with the same PAW files. A threshold shift is the vacuum step of a blank, which is the same stack with a layer of HfO₂, less this stack's. The blank's layer has as many cations as this one. What HSE06 adds to the blank is taken from a blank with eight. No cell was tested for whether bonds still join the silica to the hafnia.", "check_against_measurements": "At this dose the method failed its check. With La, Al and Y, mean shifts from the blank were 0.37 V off, where predicting no shift gives 0.29, though the three came out in the measured order. From the stack with no layer, which wasn't the check's zero, they were 0.20 V off. The measured values were interpolated or scaled from other doses, and the other elements and quantities are unchecked at this one. No measured shift was compared for In.", "limits": "There is no silicon channel, gate metal or fixed charge, and the layer was put at the interface by hand. The potentials have no explicit long-range electrostatics. PET-MAD's energies favour large dipoles more than r²SCAN's do, so it probably exaggerates differences between layers. The slab's free faces can set its gap. The melt's height is fixed by an assumed volume for each oxide, which the added thickness mostly repeats.", "note": "This is one small glass. Its step scatters from glass to glass by 0.6 to 1.2 V, depending on the layer, so only the mean of many is a prediction. A state's shares are as the DFT code divides it among the atoms, and another division would give other shares.", "zero_of_the_shifts": "The blank only adds HfO₂ to HfO₂, which should shift nothing, yet its vacuum step lies 0.41 ± 0.05 V from that of the stack with no layer, for an unknown cause. So the zero of these shifts is unsure by about that much, and those from the blank were mostly more negative than the measured ones. This layer's mean shift is negative from the blank and positive from the stack with no layer, so the calculation doesn't show which way it moves a threshold.", "threshold_shift_of_all_cells_V": {"mean": -0.212, "standard_error": 0.07, "cells": 126, "mean_from_the_stack_with_no_layer": 0.197}, "r2SCAN": {"vacuum_step_hafnia_less_silica_eV": -0.976, "slab_gap_eV": 2.207, "highest_filled_state_shares": {"O": 0.96, "Si": 0.0, "Hf": 0.04, "In": 0.0}, "lowest_empty_state_shares": {"O": 0.56, "Si": 0.04, "Hf": 0.04, "In": 0.36}, "threshold_shift_V": -0.573, "largest_force_left_eV_per_angstrom": 0.089, "dopants": {"In": {"effective_coordination_number": 4.79, "oxygen_bond_angstrom": 2.127, "share_of_its_oxygens_on_Si": 0.48, "share_of_its_oxygens_on_Hf": 0.66}}, "Si_O_Si_bridges": 37, "oxygens_on_one_Si": 22, "O_O_bonds": 0}, "structure_from_the_learned_potentials": {"cell_angstrom": [10.5, 10.5, 30.0], "elements": "O Si O Si O O O Si O O Si Si O O Si Si O Si O Si O O O O O O Si O O Si Si O Si O O O O O O O O O Si O Si Si Si Si O O O O O O O O Si Si O O O O Si Si O O Si O O O O Si O O Hf O Hf O O O O O O O Hf Hf O Hf O O O O O O O O O O O Hf O Hf O O O Hf Hf O Hf O Hf O O O O Hf O O O O O Hf Hf Hf O Hf O Hf O O O O O Hf Hf O Hf Hf Hf O Hf O Hf O O O O In O O O O O In O O O In O In O In O In In In O In O In In O In O", "tags": "100110101110011100010110001110011100100000011001011110001000101100111110121121111111111222122111222222212111222122212121222111112221211222211122111111111111111111111111111111", "positions_angstrom": [[5.098, 1.64, 11.763], [8.084, 5.656, 6.429], [2.458, 1.23, 7.625], [2.402, 5.354, 15.144], [4.258, 6.229, 9.764], [4.621, 7.228, 5.334], [2.122, 2.734, 9.81], [8.967, 0.831, 7.013], [5.085, 6.834, 12.239], [6.133, 8.407, 10.539], [1.437, 1.901, 11.054], [7.81, 8.662, 6.63], [7.625, 8.585, 8.263], [8.395, 6.561, 10.39], [4.366, 5.595, 11.239], [6.772, 9.391, 9.416], [8.011, 5.58, 8.057], [2.859, 3.557, 5.596], [8.404, 7.239, 6.102], [9.284, 7.542, 11.306], [5.014, 1.647, 7.071], [6.078, 1.703, 15.53], [0.356, 2.714, 16.513], [6.356, 9.006, 5.998], [0.539, 3.223, 7.793], [4.599, 8.04, 7.797], [5.957, 2.793, 10.987], [9.452, 4.225, 9.838], [6.168, 9.035, 13.266], [5.016, 5.669, 5.748], [3.93, 6.607, 8.223], [7.585, 0.002, 10.276], [1.273, 7.385, 9.106], [3.037, 5.249, 12.039], [9.648, 1.973, 6.064], [4.716, 5.544, 7.326], [0.566, 0.68, 10.478], [10.43, 6.488, 8.781], [6.643, 5.344, 5.664], [5.637, 10.237, 8.587], [2.336, 6.854, 7.981], [2.965, 3.714, 7.207], [6.07, 1.26, 8.218], [5.322, 4.282, 11.15], [5.386, 8.47, 11.972], [10.417, 3.417, 6.274], [4.815, 8.59, 6.268], [0.431, 9.557, 14.022], [9.85, 0.458, 8.307], [9.674, 8.939, 10.524], [1.114, 0.334, 14.864], [0.566, 2.82, 12.163], [1.801, 7.32, 10.59], [3.967, 4.629, 5.001], [7.546, 1.38, 7.571], [0.984, 8.976, 8.873], [4.014, 0.608, 12.363], [3.644, 0.997, 6.483], [3.87, 9.921, 6.053], [9.304, 4.615, 6.044], [2.556, 1.254, 12.055], [1.226, 3.705, 5.292], [9.109, 5.666, 9.214], [9.248, 2.713, 16.234], [8.76, 9.914, 6.225], [3.258, 1.998, 5.236], [10.47, 10.031, 9.498], [7.363, 2.874, 11.857], [6.01, 2.354, 9.44], [9.29, 2.541, 14.587], [4.193, 0.635, 14.004], [2.073, 2.758, 8.159], [7.362, 0.838, 13.612], [3.195, 9.097, 23.177], [6.656, 4.279, 17.74], [9.918, 4.833, 20.009], [1.443, 7.983, 23.463], [2.757, 5.052, 20.444], [0.296, 10.222, 17.636], [10.049, 10.328, 12.969], [2.596, 3.7, 14.848], [8.34, 2.536, 21.35], [4.916, 2.674, 21.287], [1.354, 2.681, 21.409], [3.212, 6.93, 20.857], [9.081, 6.623, 19.585], [3.228, 7.119, 18.88], [10.194, 0.07, 24.566], [8.442, 4.168, 24.992], [4.941, 4.167, 24.999], [5.709, 8.248, 18.496], [8.445, 1.362, 24.941], [1.445, 9.422, 24.99], [4.915, 7.854, 21.292], [4.817, 3.629, 17.238], [7.571, 5.92, 18.558], [10.192, 9.098, 23.176], [8.442, 9.42, 24.992], [4.943, 6.61, 24.942], [3.194, 5.317, 24.568], [10.19, 1.32, 22.981], [3.195, 0.067, 24.568], [1.44, 6.612, 24.935], [10.069, 1.586, 19.116], [1.439, 1.363, 24.938], [10.105, 2.947, 20.549], [8.813, 0.011, 18.105], [0.996, 5.812, 14.45], [6.693, 0.068, 24.568], [3.196, 3.848, 23.177], [8.441, 2.732, 23.466], [7.511, 9.692, 16.455], [6.689, 3.849, 23.178], [3.195, 1.321, 22.986], [4.944, 9.419, 24.995], [1.454, 1.408, 17.968], [6.688, 6.571, 22.986], [1.918, 8.382, 21.212], [6.691, 9.099, 23.176], [2.61, 0.902, 19.604], [10.193, 6.57, 22.982], [8.442, 7.983, 23.466], [6.692, 5.317, 24.57], [6.278, 10.243, 15.0], [0.283, 6.698, 18.382], [4.321, 2.655, 15.691], [2.575, 5.671, 16.74], [4.028, 7.399, 17.117], [1.446, 4.17, 24.992], [3.194, 6.571, 22.984], [4.946, 1.362, 24.944], [3.011, 1.303, 16.545], [8.444, 6.609, 24.936], [7.304, 2.844, 13.948], [6.4, 8.839, 20.252], [10.194, 3.846, 23.176], [4.943, 7.981, 23.467], [1.445, 2.732, 23.464], [10.194, 5.318, 24.565], [8.892, 8.337, 18.193], [6.586, 1.686, 20.708], [5.25, 10.463, 20.811], [4.942, 2.731, 23.468], [6.692, 1.323, 22.984], [2.364, 8.475, 16.599], [10.285, 6.46, 12.116], [4.149, 9.567, 11.822], [0.376, 8.242, 17.035], [8.101, 7.832, 20.887], [1.797, 8.762, 13.555], [4.839, 8.972, 15.849], [1.822, 3.248, 18.717], [6.753, 2.947, 19.148], [1.874, 6.865, 12.582], [10.143, 8.457, 15.03], [5.593, 6.113, 16.724], [8.505, 1.485, 16.904], [9.352, 4.142, 11.796], [8.388, 4.726, 13.48], [8.189, 10.129, 12.18], [3.609, 6.341, 14.619], [3.117, 2.979, 20.395], [7.532, 0.056, 19.694], [2.999, 9.921, 15.288], [0.915, 2.365, 14.3], [3.174, 10.248, 21.204], [8.182, 3.94, 16.458], [9.267, 6.619, 14.09], [5.628, 3.933, 14.374], [7.181, 7.657, 17.047], [5.684, 6.022, 14.47], [8.449, 8.046, 12.583], [1.716, 5.278, 18.598], [7.488, 6.882, 15.11]]}, "structure_after_r2SCAN": {"cell_angstrom": [10.5, 10.5, 30.0], "elements": "O Si O Si O O O Si O O Si Si O O Si Si O Si O Si O O O O O O Si O O Si Si O Si O O O O O O O O O Si O Si Si Si Si O O O O O O O O Si Si O O O O Si Si O O Si O O O O Si O O Hf O Hf O O O O O O O Hf Hf O Hf O O O O O O O O O O O Hf O Hf O O O Hf Hf O Hf O Hf O O O O Hf O O O O O Hf Hf Hf O Hf O Hf O O O O O Hf Hf O Hf Hf Hf O Hf O Hf O O O O In O O O O O In O O O In O In O In O In In In O In O In In O In O", "tags": "100110101110011100010110001110011100100000011001011110001000101100111110121121111111111222122111222222212111222122212121222111112221211222211122111111111111111111111111111111", "positions_angstrom": [[5.039, 1.622, 11.723], [8.084, 5.656, 6.429], [2.458, 1.23, 7.625], [2.257, 5.262, 15.039], [4.256, 6.204, 9.75], [4.621, 7.228, 5.334], [2.14, 2.733, 9.8], [8.967, 0.831, 7.013], [4.997, 6.836, 12.214], [6.064, 8.377, 10.49], [1.409, 1.905, 11.012], [7.81, 8.662, 6.63], [7.625, 8.585, 8.263], [8.34, 6.563, 10.348], [4.318, 5.566, 11.215], [6.753, 9.375, 9.406], [8.011, 5.58, 8.057], [2.859, 3.557, 5.596], [8.404, 7.239, 6.102], [9.216, 7.557, 11.257], [5.014, 1.647, 7.071], [5.912, 1.645, 15.588], [0.249, 2.656, 16.381], [6.356, 9.006, 5.998], [0.539, 3.223, 7.793], [4.599, 8.04, 7.797], [5.922, 2.779, 10.982], [9.442, 4.225, 9.824], [6.093, 9.071, 13.18], [5.016, 5.669, 5.748], [3.93, 6.607, 8.223], [7.542, -0.024, 10.291], [1.273, 7.386, 9.1], [2.983, 5.199, 11.991], [9.648, 1.973, 6.064], [4.716, 5.544, 7.326], [0.58, 0.659, 10.452], [10.43, 6.488, 8.781], [6.643, 5.344, 5.664], [5.637, 10.237, 8.587], [2.336, 6.854, 7.981], [2.965, 3.714, 7.207], [6.07, 1.26, 8.218], [5.301, 4.272, 11.16], [5.303, 8.468, 11.908], [10.417, 3.417, 6.274], [4.815, 8.59, 6.268], [0.314, 9.515, 13.946], [9.85, 0.458, 8.307], [9.643, 8.929, 10.477], [0.991, 0.27, 14.816], [0.505, 2.812, 12.074], [1.834, 7.315, 10.572], [3.967, 4.629, 5.001], [7.546, 1.38, 7.571], [0.984, 8.976, 8.873], [3.952, 0.596, 12.316], [3.644, 0.997, 6.483], [3.87, 9.921, 6.053], [9.304, 4.615, 6.044], [2.495, 1.273, 12.066], [1.226, 3.705, 5.292], [9.105, 5.67, 9.212], [9.172, 2.554, 16.031], [8.76, 9.914, 6.225], [3.258, 1.998, 5.236], [10.458, 10.018, 9.488], [7.315, 2.832, 11.858], [5.995, 2.357, 9.431], [9.264, 2.475, 14.381], [4.116, 0.589, 13.952], [2.073, 2.758, 8.159], [7.236, 0.846, 13.656], [2.939, 8.929, 22.95], [6.474, 4.102, 17.53], [9.781, 4.678, 19.805], [1.186, 7.814, 23.236], [2.529, 4.907, 20.238], [0.133, 10.047, 17.559], [9.948, 10.307, 12.895], [2.481, 3.624, 14.724], [8.079, 2.402, 21.142], [4.713, 2.543, 21.058], [1.132, 2.519, 21.182], [2.952, 6.783, 20.653], [8.889, 6.47, 19.428], [2.996, 7.03, 18.702], [9.937, -0.099, 24.338], [8.186, 3.999, 24.764], [4.685, 3.998, 24.772], [5.52, 8.084, 18.364], [8.188, 1.193, 24.713], [1.189, 9.253, 24.762], [4.654, 7.717, 21.083], [4.573, 3.558, 17.182], [7.43, 5.705, 18.366], [9.936, 8.929, 22.949], [8.185, 9.251, 24.764], [4.686, 6.442, 24.715], [2.938, 5.149, 24.34], [9.934, 1.152, 22.754], [2.939, -0.102, 24.341], [1.184, 6.443, 24.707], [9.862, 1.477, 18.932], [1.183, 1.194, 24.711], [9.863, 2.796, 20.393], [8.65, -0.128, 17.982], [0.861, 5.728, 14.349], [6.437, -0.101, 24.341], [2.939, 3.679, 22.95], [8.185, 2.563, 23.238], [7.331, 9.579, 16.423], [6.433, 3.68, 22.951], [2.938, 1.152, 22.758], [4.687, 9.25, 24.768], [1.284, 1.243, 17.8], [6.431, 6.403, 22.759], [1.622, 8.2, 21.01], [6.434, 8.93, 22.948], [2.405, 0.724, 19.407], [9.936, 6.401, 22.754], [8.185, 7.814, 23.238], [6.435, 5.148, 24.342], [6.133, 10.22, 14.988], [0.033, 6.489, 18.134], [4.143, 2.568, 15.631], [2.413, 5.548, 16.632], [3.86, 7.271, 16.978], [1.189, 4.001, 24.764], [2.938, 6.402, 22.757], [4.69, 1.193, 24.717], [2.882, 1.17, 16.428], [8.188, 6.44, 24.708], [7.201, 2.848, 13.992], [6.189, 8.69, 20.12], [9.938, 3.677, 22.949], [4.687, 7.812, 23.239], [1.188, 2.563, 23.237], [9.938, 5.149, 24.337], [8.72, 8.196, 18.108], [6.362, 1.52, 20.496], [5.012, 10.314, 20.607], [4.686, 2.562, 23.241], [6.435, 1.154, 22.757], [2.225, 8.377, 16.464], [10.219, 6.495, 12.06], [4.064, 9.562, 11.747], [0.253, 8.102, 16.916], [7.881, 7.659, 20.735], [1.688, 8.731, 13.475], [4.707, 8.857, 15.709], [1.721, 3.074, 18.491], [6.605, 2.744, 18.89], [1.798, 6.808, 12.543], [10.016, 8.404, 14.92], [5.431, 5.98, 16.579], [8.483, 1.27, 16.632], [9.242, 4.061, 11.769], [8.268, 4.716, 13.421], [8.045, 10.123, 12.222], [3.452, 6.284, 14.539], [2.91, 2.837, 20.206], [7.333, -0.109, 19.55], [2.879, 9.811, 15.155], [0.861, 2.275, 14.153], [2.939, 10.07, 20.998], [7.953, 3.685, 16.145], [9.133, 6.59, 13.996], [5.482, 3.87, 14.336], [7.014, 7.526, 16.945], [5.542, 5.967, 14.37], [8.344, 8.039, 12.517], [1.456, 5.078, 18.424], [7.344, 6.841, 15.0]]}, "run_times": ["melt and quench of 2 cells with the learned potential PET-MAD, 64 runs (174 atoms): 3,226 to 5,689 s each on 4 vCPUs (AMD EPYC, Intel Xeon).", "r²SCAN relaxation, 127 runs (174 atoms): 132 to 1,174 s each on 16 vCPUs (AMD EPYC, Intel Xeon).", "HSE06 single point, 4 runs (174 atoms): 539 to 1,012 s each on 16 vCPUs (AMD EPYC, Intel Xeon)."]}